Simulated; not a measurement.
{"material": "amorphous SiO₂/largely crystalline HfO₂ with an oxide layer of 50% Be and 50% Cs", "family": "dipole layers between amorphous silica and largely crystalline hafnia", "design": {"dopant": "Cs", "codopant": "Be", "share": 50}, "added_cations_1e14_per_cm2": {"Be": 3.63, "Cs": 3.63}, "method": "Learned potentials made this structure. NEP89 quenched the two films, and PET-MAD relaxed them, and then, with every mass set to 25 u, melted the middle of the stack at 5000 K, held it at 3200 K for 4.5 ps, cooled it to 1400 K in 9 ps and then to 100 K, and relaxed it. r²SCAN at 500 eV (PAW, Γ point, dipole correction) then relaxed it for up to 12 steps, towards 0.12 eV/Å. Atoms tagged 0 stayed where the potentials put them, and those tagged 2 moved as one body. The undoped stacks' and crystalline oxides' values were calculated beforehand in the DFT code, with the same PAW files. A threshold shift is the vacuum step of a blank, which is the same stack with a layer of HfO₂, less this stack's.", "check_against_measurements": "This method missed its check: for six elements, differences between mean shifts were 0.32 V off, where 0.25 was allowed and predicting no change gives 0.44. That supports a large change's direction, and not its size. The other quantities are unchecked. No measured shift was compared for Be. No measured shift was compared for Cs.", "limits": "There is no silicon channel, gate metal or fixed charge, and the layer was put at the interface by hand. The potentials have no explicit long-range electrostatics. PET-MAD's energies favour large dipoles more than r²SCAN's do, so it probably exaggerates differences between layers. The slab's free faces can set its gap. The melt's height is fixed by an assumed volume for each oxide, which the added thickness mostly repeats.", "note": "This is one small glass. Its step scatters from glass to glass by 0.6 to 1.2 V, depending on the layer, so only the mean of many is a prediction. A state's shares are as the DFT code divides it among the atoms, and another division would give other shares.", "zero_of_the_shifts": "The blank only adds HfO₂ to HfO₂, which should shift nothing, yet its vacuum step lies 0.26 ± 0.05 V from that of the stack with no layer, for an unknown cause. So the zero of these shifts is unsure by about that much, and those from the blank were mostly more negative than the measured ones.", "threshold_shift_of_all_cells_V": {"mean": -1.373, "standard_error": 0.101, "cells": 124, "mean_from_the_stack_with_no_layer": -1.105}, "r2SCAN": {"vacuum_step_hafnia_less_silica_eV": -1.68, "slab_gap_eV": 3.162, "highest_filled_state_shares": {"O": 0.93, "Si": 0.05, "Hf": 0.0, "Cs": 0.02, "Be": 0.0}, "lowest_empty_state_shares": {"O": 0.4, "Si": 0.0, "Hf": 0.6, "Cs": 0.0, "Be": 0.0}, "threshold_shift_V": 0.578, "largest_force_left_eV_per_angstrom": 0.104, "dopants": {"Be": {"effective_coordination_number": 3.17, "oxygen_bond_angstrom": 1.577, "share_of_its_oxygens_on_Si": 0.15, "share_of_its_oxygens_on_Hf": 0.85}, "Cs": {"effective_coordination_number": 8.0, "oxygen_bond_angstrom": 3.179, "share_of_its_oxygens_on_Si": 0.5, "share_of_its_oxygens_on_Hf": 0.6}}, "Si_O_Si_bridges": 45, "oxygens_on_one_Si": 6, "O_O_bonds": 0}, "structure_from_the_learned_potentials": {"cell_angstrom": [10.5, 10.5, 29.0], "elements": "O Si O Si O O Si Si O Si O Si O O O O Si O O O O Si Si O O O Si O O O O O Si O O O O Si O O O O Si O O Si Si Si O O O Si O O Si O O O O O O Si Si O O O O O Si Si Si Si O O O O O Hf O Hf O Hf O O O O Hf O O O Hf O O O Hf Hf O O O O O Hf O O O Hf O O O O O Hf Hf Hf Hf Hf Hf O O Hf O O O O Hf Hf O Hf O O Hf O Hf O O O O Hf Hf Hf O O O O O O Cs Cs O Cs O O O Be Be Cs Be Be", "tags": "11000111100000111010100001100110101010001001010000001100100111111111110012121112111122121221121111122122122212211212212221221212222211112212121111111111111111", "positions_angstrom": [[4.338, 10.364, 12.62], [7.548, 0.617, 12.875], [5.775, 4.204, 5.579], [0.482, 7.724, 6.222], [7.397, 4.171, 7.588], [2.568, 3.657, 10.033], [6.306, 1.246, 10.394], [5.302, 9.132, 12.11], [8.841, 4.589, 14.486], [7.151, 4.893, 6.142], [1.87, 5.605, 8.457], [2.647, 4.184, 8.468], [4.549, 8.046, 6.48], [10.038, 4.964, 7.453], [6.875, 2.538, 9.637], [7.544, 5.258, 9.986], [6.443, 6.428, 9.819], [0.224, 9.252, 5.678], [7.418, 7.777, 9.904], [6.677, 8.81, 7.593], [4.714, 1.177, 10.26], [1.114, 0.074, 6.13], [10.056, 5.0, 5.822], [2.691, 8.866, 8.383], [0.391, 0.531, 7.498], [0.766, 2.208, 11.558], [2.07, 3.178, 11.513], [0.072, 7.45, 7.797], [1.223, 1.496, 5.349], [10.142, 5.733, 9.926], [6.634, 1.591, 11.955], [8.544, 4.627, 5.318], [3.034, 8.805, 10.044], [0.797, 4.043, 5.342], [3.152, 2.106, 12.115], [3.434, 2.932, 5.633], [6.968, 10.387, 9.781], [5.918, 7.465, 7.111], [4.088, 4.281, 7.732], [10.306, 6.548, 5.34], [5.134, 7.821, 13.047], [8.363, 1.619, 7.683], [0.286, 5.98, 8.478], [9.091, 3.438, 11.016], [2.669, 10.062, 6.183], [8.336, 5.846, 13.641], [9.507, 0.617, 8.306], [7.537, 9.067, 8.938], [5.611, 6.534, 8.403], [2.092, 7.518, 6.17], [8.942, 9.605, 8.41], [4.738, 3.371, 6.536], [7.652, 0.884, 14.465], [9.766, 1.154, 9.791], [7.131, 2.637, 8.073], [1.788, 3.089, 7.595], [9.016, 5.836, 12.158], [5.706, 2.26, 7.306], [6.842, 6.506, 6.174], [6.733, 5.725, 13.332], [2.558, 10.32, 10.636], [9.742, 1.964, 11.168], [5.337, 6.232, 12.675], [5.427, 6.174, 11.051], [4.189, 5.4, 13.406], [4.715, 8.848, 10.583], [6.86, 9.643, 12.488], [2.271, 7.649, 10.745], [3.645, 0.743, 11.403], [8.939, 5.028, 10.764], [1.808, 2.898, 5.958], [3.081, 8.616, 6.818], [2.064, 0.277, 19.777], [1.962, 8.988, 23.678], [5.682, 2.492, 15.828], [5.463, 8.986, 23.674], [5.223, 7.325, 18.907], [0.101, 6.573, 19.604], [8.776, 7.804, 19.347], [3.714, 2.589, 23.24], [1.341, 2.653, 18.651], [3.575, 1.805, 19.256], [9.119, 2.607, 19.625], [1.879, 5.576, 20.085], [3.716, 4.058, 21.849], [7.215, 4.057, 21.858], [2.474, 4.946, 14.348], [1.972, 6.545, 23.623], [2.779, 6.112, 17.66], [0.212, 4.061, 21.862], [7.212, 2.584, 23.245], [7.728, 8.43, 16.695], [5.384, 0.935, 19.739], [8.962, 6.544, 23.63], [3.85, 5.896, 19.464], [0.169, 1.293, 19.53], [7.082, 2.903, 18.149], [1.0, 8.157, 18.836], [10.149, 8.179, 16.483], [1.966, 3.737, 23.67], [7.217, 1.332, 21.659], [7.008, 6.635, 19.485], [3.721, 6.587, 21.664], [0.205, 1.335, 21.664], [0.114, 5.276, 17.985], [5.466, 5.176, 22.146], [0.21, 9.307, 21.864], [7.216, 6.585, 21.668], [7.702, 0.442, 17.645], [3.711, 9.306, 21.858], [8.961, 3.736, 23.678], [7.454, 1.926, 16.237], [1.93, 4.211, 17.507], [3.714, 7.838, 23.251], [1.562, 7.575, 16.742], [0.212, 7.84, 23.258], [8.963, 5.177, 22.154], [3.63, 3.869, 18.844], [5.464, 1.293, 23.61], [7.213, 7.837, 23.254], [3.712, 1.332, 21.658], [0.165, 0.026, 17.977], [7.215, 9.304, 21.86], [5.464, 6.542, 23.624], [8.998, 9.237, 17.966], [0.211, 2.589, 23.248], [3.305, 3.808, 15.93], [5.464, 10.42, 22.141], [0.215, 6.587, 21.672], [8.961, 8.988, 23.682], [1.961, 10.424, 22.147], [5.46, 3.735, 23.671], [8.779, 4.14, 18.316], [5.626, 5.166, 20.113], [3.709, 1.566, 17.364], [8.941, 5.326, 20.073], [1.961, 1.297, 23.615], [8.961, 10.424, 22.148], [7.335, 1.415, 19.465], [1.966, 5.177, 22.148], [2.046, 6.75, 14.987], [8.959, 1.294, 23.621], [8.898, 0.051, 19.968], [9.131, 3.103, 16.517], [8.665, 7.219, 14.384], [9.07, 0.943, 12.28], [10.44, 8.464, 11.885], [5.611, 5.783, 16.064], [2.37, 9.281, 17.049], [1.163, 0.95, 15.211], [1.776, 4.317, 12.607], [0.883, 4.157, 15.619], [7.544, 5.608, 17.922], [4.28, 2.626, 16.369], [8.776, 7.834, 15.749], [5.107, 9.597, 16.051], [1.541, 9.664, 18.39], [9.846, 4.044, 15.452]]}, "structure_after_r2SCAN": {"cell_angstrom": [10.5, 10.5, 29.0], "elements": "O Si O Si O O Si Si O Si O Si O O O O Si O O O O Si Si O O O Si O O O O O Si O O O O Si O O O O Si O O Si Si Si O O O Si O O Si O O O O O O Si Si O O O O O Si Si Si Si O O O O O Hf O Hf O Hf O O O O Hf O O O Hf O O O Hf Hf O O O O O Hf O O O Hf O O O O O Hf Hf Hf Hf Hf Hf O O Hf O O O O Hf Hf O Hf O O Hf O Hf O O O O Hf Hf Hf O O O O O O Cs Cs O Cs O O O Be Be Cs Be Be", "tags": "11000111100000111010100001100110101010001001010000001100100111111111110012121112111122121221121111122122122212211212212221221212222211112212121111111111111111", "positions_angstrom": [[4.338, 10.351, 12.576], [7.494, 0.616, 12.788], [5.775, 4.204, 5.579], [0.482, 7.724, 6.222], [7.397, 4.171, 7.588], [2.576, 3.601, 9.998], [6.257, 1.247, 10.338], [5.292, 9.119, 12.046], [8.417, 4.131, 14.349], [7.151, 4.893, 6.142], [1.87, 5.605, 8.457], [2.647, 4.184, 8.468], [4.549, 8.046, 6.48], [10.038, 4.964, 7.453], [6.851, 2.553, 9.628], [7.55, 5.253, 10.009], [6.457, 6.418, 9.787], [0.224, 9.252, 5.678], [7.416, 7.775, 9.904], [6.677, 8.81, 7.593], [4.666, 1.17, 10.199], [1.114, 0.074, 6.13], [10.056, 5.0, 5.822], [2.691, 8.866, 8.383], [0.391, 0.531, 7.498], [0.774, 2.103, 11.557], [2.037, 3.129, 11.452], [0.072, 7.45, 7.797], [1.223, 1.496, 5.349], [10.131, 5.748, 9.939], [6.57, 1.587, 11.896], [8.544, 4.627, 5.318], [3.008, 8.792, 10.035], [0.797, 4.043, 5.342], [3.144, 2.104, 12.095], [3.434, 2.932, 5.633], [6.947, 10.394, 9.753], [5.918, 7.465, 7.111], [4.088, 4.281, 7.732], [10.306, 6.548, 5.34], [5.165, 7.784, 12.951], [8.363, 1.619, 7.683], [0.286, 5.98, 8.478], [9.129, 3.406, 10.959], [2.669, 10.062, 6.183], [8.083, 5.547, 13.606], [9.507, 0.617, 8.306], [7.537, 9.067, 8.938], [5.611, 6.534, 8.403], [2.092, 7.518, 6.17], [8.942, 9.605, 8.41], [4.738, 3.371, 6.536], [7.549, 0.944, 14.352], [9.787, 1.128, 9.779], [7.131, 2.637, 8.073], [1.788, 3.089, 7.595], [8.973, 5.688, 12.237], [5.706, 2.26, 7.306], [6.842, 6.506, 6.174], [6.532, 5.521, 13.151], [2.529, 10.303, 10.638], [9.745, 1.927, 11.146], [5.21, 6.199, 12.508], [5.338, 6.163, 10.909], [3.966, 5.483, 13.17], [4.69, 8.848, 10.532], [6.849, 9.627, 12.419], [2.252, 7.638, 10.74], [3.627, 0.736, 11.369], [8.948, 4.998, 10.768], [1.808, 2.898, 5.958], [3.081, 8.616, 6.818], [1.807, 0.571, 19.339], [1.72, 9.309, 23.228], [5.494, 2.808, 15.43], [5.22, 9.307, 23.224], [4.986, 7.696, 18.504], [-0.138, 6.933, 19.178], [8.576, 8.155, 18.969], [3.471, 2.91, 22.79], [1.167, 2.993, 18.364], [3.318, 2.137, 18.854], [8.852, 2.922, 19.303], [1.639, 5.874, 19.628], [3.473, 4.379, 21.399], [6.973, 4.378, 21.408], [2.215, 5.203, 14.065], [1.729, 6.866, 23.172], [2.547, 6.46, 17.245], [-0.03, 4.382, 21.411], [6.97, 2.905, 22.794], [7.424, 8.587, 16.484], [5.14, 1.227, 19.314], [8.72, 6.865, 23.179], [3.629, 6.252, 19.052], [-0.086, 1.619, 19.082], [6.861, 3.259, 17.732], [0.796, 8.495, 18.433], [9.855, 8.452, 16.111], [1.724, 4.058, 23.22], [6.974, 1.653, 21.208], [6.793, 7.002, 19.016], [3.479, 6.907, 21.213], [-0.037, 1.656, 21.213], [-0.121, 5.633, 17.578], [5.223, 5.496, 21.696], [-0.032, 9.628, 21.414], [6.973, 6.906, 21.217], [7.482, 0.803, 17.202], [3.469, 9.627, 21.407], [8.718, 4.056, 23.228], [7.313, 2.367, 15.792], [1.699, 4.552, 17.197], [3.472, 8.158, 22.8], [1.295, 7.885, 16.341], [-0.03, 8.161, 22.807], [8.72, 5.497, 21.703], [3.426, 4.209, 18.442], [5.222, 1.613, 23.16], [6.971, 8.158, 22.804], [3.469, 1.652, 21.208], [-0.057, 0.346, 17.534], [6.973, 9.625, 21.409], [5.222, 6.863, 23.173], [8.738, 9.6, 17.567], [-0.031, 2.909, 22.798], [3.093, 4.151, 15.626], [5.222, 10.741, 21.69], [-0.027, 6.908, 21.222], [8.718, 9.309, 23.232], [1.719, 10.745, 21.696], [5.218, 4.055, 23.22], [8.563, 4.454, 17.992], [5.41, 5.523, 19.66], [3.494, 1.906, 16.972], [8.707, 5.679, 19.654], [1.719, 1.617, 23.164], [8.719, 10.745, 21.697], [7.081, 1.741, 19.008], [1.724, 5.498, 21.698], [1.738, 7.052, 14.574], [8.717, 1.614, 23.171], [8.648, 0.359, 19.507], [9.174, 3.206, 16.459], [8.391, 6.776, 14.561], [9.028, 0.92, 12.229], [10.469, 8.357, 12.016], [5.272, 6.3, 15.768], [2.116, 9.586, 16.605], [1.128, 1.202, 14.768], [1.605, 4.327, 12.416], [0.649, 4.423, 15.28], [7.324, 5.909, 17.498], [4.1, 2.981, 16.002], [8.476, 7.816, 15.649], [4.928, 10.005, 15.852], [1.306, 9.99, 17.968], [9.681, 4.033, 15.265]]}, "run_times": ["melt and quench of 2 cells with the learned potential PET-MAD, 64 runs (158 atoms): 2,095 to 4,221 s each on 4 vCPUs (AMD EPYC, Intel Xeon).", "r²SCAN relaxation, 125 runs (158 atoms): 93 to 1,151 s each on 16 vCPUs (AMD EPYC, Intel Xeon).", "HSE06 single point, 4 runs (158 atoms): 336 to 896 s each on 16 vCPUs (AMD EPYC, Intel Xeon)."]}